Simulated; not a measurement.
{"material": "amorphous Hf₀.₆Ti₀.₄O₂ on monolayer MoSe₂", "family": "amorphous insulators on monolayer channels", "design": {"channel": "MoSe2", "host": "Hf", "guest": "Ti", "share": 0.4, "nitrogen": 0}, "what": "one cell of amorphous Hf₀.₆Ti₀.₄O₂", "formula": "Hf21Ti14O70", "method": "Quenched from the melt with the learned potential PET-MAD, which also gave the vibrations, and relaxed with its cell in r²SCAN (our DFT code). The gap with vibrations is from one snapshot, so its difference from the gap at rest is noisy. A gap is at Γ. It passes over one filled level for every 20 anions, and up to as many empty ones that are spread over fewer than ten atoms. The optical permittivity is from r²SCAN in VASP.", "check_against_measurements": {"summary": "This method failed its check, against 20 barriers for holes by photoemission on MoS₂ and WS₂ of one or more layers. A change of insulator was 1.31 eV off (root mean square), where 0.5 was allowed and predicting no change gives 1.28. The values were 1.0 eV off, and the worst, one each of TiO₂ and ZnO, 2.5 eV. Three changes of channel on silica were 0.95 eV off, against 0.57. Six conduction edges by internal photoemission were from 0.4 eV too low to 1.4 eV too high. These figures are from before hydrogen was tethered to the anions in the melt. The channel's gap, which the barrier for electrons subtracts, is unchecked, as are the density, the permittivity and the bonds.", "properties": {}}, "caveats": ["By our own rule, a cell is partly crystallised if its cations' strongest Bragg peak is over half a perfect crystal's. Glassy ones have 0.15 to 0.4 of it, and some lie between.", "The hybrid's gaps of these glasses can miss those of real films by about 2 eV either way. Silica's is 9.9 eV against a measured 8.9 (Afanas'ev and Stesmans, 2000)."], "quench_ps": 14.4, "partly_crystallised": false, "density_g_cm3": 6.887, "optical_permittivity_zz": 4.455, "gap_ev": {"r2scan": 3.79, "hse06": 5.016, "dielectric_dependent_pbe0": 5.535, "dielectric_dependent_pbe0_with_vibrations": 5.342}, "cations": {"Hf": {"anions_around": 6.333, "median_bond_angstrom": 2.102}, "Ti": {"anions_around": 5.714, "median_bond_angstrom": 1.952}}, "largest_force_left_ev_angstrom": 0.049, "structure_from_learned_potential": {"lattice_angstrom": [[11.02, 0.0, 0.0], [0.0, 11.02, 0.0], [0.0, 0.0, 11.02]], "sites_fractional": [["O", 0.534, 0.9232, 0.0589], ["Hf", 0.5166, 0.3247, 0.0282], ["Hf", 0.1721, 0.1389, 0.135], ["O", 0.3623, 0.4277, 0.7682], ["Hf", 0.4136, 0.6711, 0.4231], ["O", 0.0372, 0.5361, 0.3145], ["O", 0.45, 0.5343, 0.2945], ["Hf", 0.9978, 0.7389, 0.6999], ["O", 0.9241, 0.3029, 0.3586], ["O", 0.3788, 0.8004, 0.7001], ["Hf", 0.012, 0.3849, 0.2201], ["O", 0.1562, 0.7068, 0.5923], ["O", 0.7723, 0.4783, 0.448], ["Hf", 0.5725, 0.7611, 0.1297], ["O", 0.5489, 0.033, 0.2886], ["O", 0.5397, 0.6689, 0.7931], ["O", 0.027, 0.7533, 0.3662], ["O", 0.2769, 0.9598, 0.9244], ["O", 0.8065, 0.7035, 0.7221], ["Hf", 0.3811, 0.6108, 0.7418], ["O", 0.6985, 0.5081, 0.7133], ["O", 0.8333, 0.5568, 0.9183], ["Hf", 0.3055, 0.3726, 0.5978], ["O", 0.3712, 0.4508, 0.0106], ["O", 0.0608, 0.0092, 0.0681], ["O", 0.326, 0.3563, 0.4157], ["O", 0.1247, 0.4724, 0.9865], ["Ti", 0.6763, 0.0313, 0.1136], ["O", 0.2575, 0.6357, 0.8614], ["O", 0.9054, 0.4749, 0.1059], ["O", 0.4948, 0.0149, 0.7952], ["Ti", 0.0316, 0.4432, 0.6731], ["Ti", 0.7411, 0.5159, 0.0714], ["Ti", 0.2377, 0.849, 0.6098], ["O", 0.577, 0.2525, 0.8391], ["O", 0.4374, 0.3046, 0.2022], ["O", 0.2297, 0.5629, 0.1791], ["O", 0.6833, 0.2693, 0.6493], ["Ti", 0.3292, 0.406, 0.2619], ["O", 0.3519, 0.8424, 0.4688], ["Hf", 0.9101, 0.1238, 0.3007], ["O", 0.7561, 0.1257, 0.2145], ["O", 0.6487, 0.4042, 0.159], ["O", 0.9028, 0.3561, 0.6372], ["O", 0.1367, 0.8631, 0.7474], ["O", 0.7268, 0.035, 0.7154], ["Ti", 0.1313, 0.6945, 0.2224], ["Hf", 0.8242, 0.9314, 0.8249], ["O", 0.5847, 0.6099, 0.4708], ["O", 0.4801, 0.7851, 0.2869], ["Ti", 0.0919, 0.601, 0.4573], ["Hf", 0.9444, 0.1576, 0.963], ["O", 0.1348, 0.4549, 0.5386], ["O", 0.6184, 0.8375, 0.6117], ["Ti", 0.0863, 0.9212, 0.363], ["Ti", 0.7045, 0.6383, 0.8384], ["O", 0.0981, 0.0843, 0.3007], ["Hf", 0.4221, 0.0458, 0.9731], ["O", 0.1233, 0.2194, 0.9654], ["O", 0.4178, 0.7014, 0.0538], ["Ti", 0.5557, 0.1569, 0.6941], ["Ti", 0.7135, 0.3517, 0.8013], ["O", 0.2343, 0.6423, 0.3801], ["O", 0.7931, 0.0342, 0.9852], ["O", 0.9682, 0.2161, 0.1421], ["Ti", 0.5417, 0.8499, 0.7505], ["Hf", 0.8446, 0.7671, 0.2781], ["O", 0.7273, 0.8655, 0.1785], ["O", 0.2052, 0.8549, 0.2595], ["Hf", 0.7481, 0.6244, 0.5591], ["O", 0.1554, 0.3391, 0.7313], ["O", 0.9478, 0.607, 0.5637], ["Hf", 0.3799, 0.9464, 0.3043], ["Hf", 0.0001, 0.6037, 0.978], ["O", 0.1523, 0.7321, 0.0422], ["Hf", 0.1131, 0.8961, 0.9343], ["Hf", 0.7901, 0.2994, 0.5027], ["Hf", 0.7537, 0.9573, 0.5489], ["O", 0.8273, 0.1168, 0.4714], ["O", 0.6744, 0.8289, 0.8608], ["O", 0.1832, 0.3176, 0.2036], ["O", 0.7139, 0.6208, 0.233], ["Hf", 0.2388, 0.354, 0.9034], ["O", 0.6636, 0.6552, 0.0133], ["O", 0.3665, 0.5507, 0.5689], ["Ti", 0.5186, 0.15, 0.4], ["O", 0.3666, 0.0938, 0.4081], ["O", 0.3274, 0.047, 0.1504], ["O", 0.7795, 0.7776, 0.4521], ["O", 0.5918, 0.0749, 0.5318], ["Hf", 0.6221, 0.4765, 0.3315], ["O", 0.0278, 0.5706, 0.7848], ["O", 0.6423, 0.4382, 0.9396], ["O", 0.9639, 0.6996, 0.1499], ["O", 0.8434, 0.2808, 0.8772], ["O", 0.571, 0.149, 0.0528], ["O", 0.9145, 0.9402, 0.3251], ["O", 0.1387, 0.948, 0.5119], ["Ti", 0.2933, 0.6084, 0.0234], ["O", 0.8976, 0.894, 0.6474], ["O", 0.6212, 0.3015, 0.4028], ["O", 0.362, 0.2227, 0.9618], ["O", 0.4254, 0.2311, 0.6271], ["O", 0.9608, 0.7807, 0.886], ["O", 0.986, 0.0233, 0.8494]]}, "structure_after_r2scan": {"lattice_angstrom": [[11.035, 0.091, -0.022], [0.091, 10.855, 0.335], [-0.022, 0.335, 11.159]], "sites_fractional": [["O", 0.5411, 0.9256, 0.0454], ["Hf", 0.5086, 0.3264, 0.0586], ["Hf", 0.1798, 0.141, 0.1232], ["O", 0.3773, 0.4153, 0.7796], ["Hf", 0.4114, 0.6649, 0.4248], ["O", 0.0477, 0.5313, 0.3125], ["O", 0.4503, 0.5286, 0.3041], ["Hf", 0.9958, 0.7378, 0.7007], ["O", 0.9276, 0.3057, 0.3465], ["O", 0.3728, 0.794, 0.7044], ["Hf", 0.0224, 0.3914, 0.2048], ["O", 0.1518, 0.7046, 0.5919], ["O", 0.7803, 0.4814, 0.4516], ["Hf", 0.5744, 0.7609, 0.1317], ["O", 0.5518, 0.0279, 0.282], ["O", 0.5373, 0.6668, 0.8038], ["O", 0.023, 0.7477, 0.3663], ["O", 0.2746, 0.9774, 0.921], ["O", 0.8084, 0.6968, 0.7138], ["Hf", 0.3848, 0.6023, 0.7498], ["O", 0.6891, 0.5087, 0.7178], ["O", 0.8273, 0.5535, 0.9178], ["Hf", 0.3055, 0.3703, 0.6144], ["O", 0.3683, 0.452, 0.039], ["O", 0.063, 0.0152, 0.0585], ["O", 0.3142, 0.3603, 0.4273], ["O", 0.1046, 0.47, 0.0221], ["Ti", 0.6815, 0.0322, 0.1058], ["O", 0.258, 0.5888, 0.8725], ["O", 0.8902, 0.4904, 0.1184], ["O", 0.4916, 0.0096, 0.7884], ["Ti", 0.0274, 0.446, 0.6775], ["Ti", 0.7304, 0.5082, 0.0653], ["Ti", 0.2338, 0.8451, 0.6054], ["O", 0.5774, 0.2312, 0.8268], ["O", 0.4459, 0.2876, 0.2347], ["O", 0.2394, 0.5697, 0.1883], ["O", 0.6861, 0.2781, 0.6415], ["Ti", 0.3289, 0.4005, 0.2758], ["O", 0.3506, 0.8366, 0.4687], ["Hf", 0.9112, 0.13, 0.2907], ["O", 0.7582, 0.1285, 0.2026], ["O", 0.6357, 0.4126, 0.1696], ["O", 0.9183, 0.3434, 0.6306], ["O", 0.1374, 0.8577, 0.7464], ["O", 0.7212, 0.0379, 0.7051], ["Ti", 0.13, 0.6946, 0.2257], ["Hf", 0.8264, 0.942, 0.8215], ["O", 0.5839, 0.6069, 0.4757], ["O", 0.4745, 0.782, 0.2821], ["Ti", 0.0899, 0.5949, 0.4577], ["Hf", 0.9496, 0.1626, 0.9588], ["O", 0.1349, 0.4514, 0.5466], ["O", 0.6098, 0.8385, 0.6094], ["Ti", 0.0842, 0.9195, 0.3558], ["Ti", 0.706, 0.6434, 0.835], ["O", 0.1, 0.0821, 0.2879], ["Hf", 0.4277, 0.0544, 0.9602], ["O", 0.1224, 0.2327, 0.9597], ["O", 0.4196, 0.711, 0.0468], ["Ti", 0.5633, 0.155, 0.6807], ["Ti", 0.6993, 0.3437, 0.8001], ["O", 0.2326, 0.6389, 0.3863], ["O", 0.7942, 0.0382, 0.9779], ["O", 0.9709, 0.2263, 0.1325], ["Ti", 0.5364, 0.8482, 0.7475], ["Hf", 0.844, 0.7667, 0.2791], ["O", 0.7269, 0.8672, 0.1736], ["O", 0.2023, 0.8506, 0.2572], ["Hf", 0.747, 0.6195, 0.5612], ["O", 0.162, 0.3527, 0.7453], ["O", 0.9519, 0.5983, 0.5734], ["Hf", 0.3824, 0.9481, 0.3034], ["Hf", 0.9886, 0.6101, 0.9836], ["O", 0.1531, 0.7337, 0.0313], ["Hf", 0.115, 0.905, 0.9251], ["Hf", 0.8027, 0.2949, 0.4991], ["Hf", 0.7494, 0.957, 0.5445], ["O", 0.8338, 0.1116, 0.4627], ["O", 0.682, 0.8258, 0.8483], ["O", 0.1936, 0.3117, 0.2039], ["O", 0.7084, 0.6322, 0.2395], ["Hf", 0.2382, 0.376, 0.9146], ["O", 0.6569, 0.6526, 0.0133], ["O", 0.3683, 0.5494, 0.5807], ["Ti", 0.5227, 0.155, 0.3767], ["O", 0.3741, 0.0956, 0.4006], ["O", 0.3312, 0.0393, 0.1454], ["O", 0.78, 0.7799, 0.4531], ["O", 0.5961, 0.082, 0.5185], ["Hf", 0.6273, 0.4828, 0.3388], ["O", 0.0262, 0.5702, 0.7968], ["O", 0.6372, 0.4171, 0.9495], ["O", 0.9674, 0.7091, 0.1511], ["O", 0.8405, 0.2839, 0.8683], ["O", 0.5669, 0.1522, 0.0521], ["O", 0.9155, 0.9406, 0.3114], ["O", 0.1332, 0.9453, 0.5038], ["Ti", 0.2948, 0.618, 0.0338], ["O", 0.8944, 0.8981, 0.6496], ["O", 0.6374, 0.3024, 0.3991], ["O", 0.3541, 0.2313, 0.9797], ["O", 0.4228, 0.2272, 0.6259], ["O", 0.954, 0.7877, 0.8831], ["O", 0.9878, 0.0347, 0.8411]]}, "run_times": ["r²SCAN and HSE06 on the channel in our DFT code, 2 runs (3 to 12 atoms): 10 to 58 s each on 16 vCPUs (AMD EPYC).", "melt, quench and vibrations of the glass with PET-MAD, 6 runs (105 atoms): 1,919 to 3,175 s each on 4 vCPUs (AMD EPYC).", "r²SCAN relaxation of the glass in our DFT code, 6 runs (105 atoms): 136 to 359 s each on 16 vCPUs (AMD EPYC).", "levels of the glass in our DFT code, once with HSE06 and twice with dielectric-dependent PBE0, 6 runs (105 atoms): 445 to 846 s each on 16 vCPUs (AMD EPYC, Intel Xeon).", "melt and quench of the film with PET-MAD, 16 runs (132 atoms): 1,866 to 3,560 s each on 4 vCPUs (AMD EPYC).", "relaxation of the sheet on the film with PET-MAD and D3, 16 runs (168 atoms): 516 to 724 s each on 4 vCPUs (AMD EPYC).", "r²SCAN+rVV10 relaxation of the stack in our DFT code, 16 runs (168 atoms): 108 to 250 s each on 16 vCPUs (AMD EPYC, Intel Xeon)."]}